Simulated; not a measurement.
{"material": "amorphous SiO₂/largely crystalline HfO₂ with an oxide layer of 50% Ca and 50% Ce, at 10.9×10¹⁴ cations/cm²", "family": "thinner and thicker dipole layers between amorphous silica and largely crystalline hafnia", "design": {"dopant": "Ca", "codopant": "Ce", "share": 50, "cations": 12}, "added_cations_1e14_per_cm2": {"Ca": 5.44, "Ce": 5.44}, "method": "Learned potentials made this structure. NEP89 quenched the two films, and PET-MAD relaxed them, and then, with every mass set to 25 u, melted the middle of the stack at 5000 K, held it at 3200 K for 4.5 ps, cooled it to 1400 K in 9 ps and then to 100 K, and relaxed it. r²SCAN at 500 eV (PAW, Γ point, dipole correction) then relaxed it for up to 12 steps, towards 0.12 eV/Å. Atoms tagged 0 stayed where the potentials put them, and those tagged 2 moved as one body. The undoped stacks' and crystalline oxides' values were calculated beforehand in the DFT code, with the same PAW files. A threshold shift is the vacuum step of a blank, which is the same stack with a layer of HfO₂, less this stack's. The blank's layer has as many cations as this one. What HSE06 adds to the blank is taken from a blank with eight. No cell was tested for whether bonds still join the silica to the hafnia.", "check_against_measurements": "At this dose the method failed its check. With La, Al and Y, mean shifts from the blank were 0.37 V off, where predicting no shift gives 0.29, though the three came out in the measured order. From the stack with no layer, which wasn't the check's zero, they were 0.20 V off. The measured values were interpolated or scaled from other doses, and the other elements and quantities are unchecked at this one. No measured shift was compared for Ca. No measured shift was compared for Ce.", "limits": "There is no silicon channel, gate metal or fixed charge, and the layer was put at the interface by hand. The potentials have no explicit long-range electrostatics. PET-MAD's energies favour large dipoles more than r²SCAN's do, so it probably exaggerates differences between layers. The slab's free faces can set its gap. The melt's height is fixed by an assumed volume for each oxide, which the added thickness mostly repeats.", "note": "This is one small glass. Its step scatters from glass to glass by 0.6 to 1.2 V, depending on the layer, so only the mean of many is a prediction. A state's shares are as the DFT code divides it among the atoms, and another division would give other shares.", "zero_of_the_shifts": "The blank only adds HfO₂ to HfO₂, which should shift nothing, yet its vacuum step lies 0.41 ± 0.05 V from that of the stack with no layer, for an unknown cause. So the zero of these shifts is unsure by about that much, and those from the blank were mostly more negative than the measured ones.", "threshold_shift_of_all_cells_V": {"mean": -0.842, "standard_error": 0.06, "cells": 122, "mean_from_the_stack_with_no_layer": -0.416}, "r2SCAN": {"vacuum_step_hafnia_less_silica_eV": -0.556, "slab_gap_eV": 0.522, "highest_filled_state_shares": {"O": 0.93, "Si": 0.0, "Hf": 0.05, "Ce": 0.01, "Ca": 0.01}, "lowest_empty_state_shares": {"O": 0.04, "Si": 0.0, "Hf": 0.0, "Ce": 0.96, "Ca": 0.0}, "threshold_shift_V": -1.391, "largest_force_left_eV_per_angstrom": 0.349, "dopants": {"Ca": {"effective_coordination_number": 4.98, "oxygen_bond_angstrom": 2.348, "share_of_its_oxygens_on_Si": 0.64, "share_of_its_oxygens_on_Hf": 0.57}, "Ce": {"effective_coordination_number": 4.52, "oxygen_bond_angstrom": 2.188, "share_of_its_oxygens_on_Si": 0.63, "share_of_its_oxygens_on_Hf": 0.44}}, "Si_O_Si_bridges": 33, "oxygens_on_one_Si": 31, "O_O_bonds": 0}, "structure_from_the_learned_potentials": {"cell_angstrom": [10.5, 10.5, 30.0], "elements": "O O O O O Si O Si O O O O Si O Si O Si O Si O O O O Si O Si Si Si O Si O O O Si O Si Si O Si Si O O Si O O Si O Si O O O O O O O Si Si O O O O Si O O O O O O Si O O Si O O O O Hf O Hf Hf Hf Hf O O O O O O O Hf O O O O O O Hf O Hf Hf O O O O O O Hf O O O O Hf O Hf O O O Hf O Hf O O O O Hf O O O O O Hf Hf Hf O O Hf Hf O O Hf O Hf Hf Hf Ce Ca O O O O O Ca O Ce O O Ce O Ca O O Ce Ca O O O O O Ce Ca O O Ca Ce", "tags": "111010001010100110011111111010010001111111010010001100111010000001000010112111222221212221211121221211112122112121212222221122122212111112112112111111111111111111111111111111", "positions_angstrom": [[5.525, 0.036, 10.319], [2.572, 7.664, 9.786], [4.212, 4.516, 9.732], [7.817, 4.798, 7.897], [0.545, 2.591, 9.918], [1.522, 1.25, 6.146], [5.402, 3.393, 7.64], [4.64, 0.647, 6.277], [6.995, 0.656, 16.098], [2.52, 8.545, 5.326], [7.606, 2.463, 10.774], [1.077, 5.396, 6.627], [4.352, 0.591, 9.337], [9.558, 6.74, 7.858], [8.636, 4.002, 6.741], [9.35, 0.927, 8.845], [3.589, 5.198, 14.985], [3.071, 0.876, 6.032], [10.462, 2.067, 8.5], [5.157, 9.01, 16.652], [4.894, 4.301, 15.522], [7.597, 6.979, 9.386], [3.956, 6.004, 13.56], [8.65, 3.705, 15.018], [6.539, 6.686, 16.087], [4.874, 1.834, 13.135], [5.323, 8.816, 18.229], [1.106, 8.886, 6.044], [7.205, 0.425, 18.914], [4.436, 5.568, 5.645], [0.708, 10.421, 5.583], [3.786, 2.016, 9.817], [4.964, 9.688, 5.644], [10.241, 6.297, 6.439], [1.336, 2.779, 5.541], [7.92, 0.312, 17.427], [3.819, 3.29, 10.772], [0.639, 8.932, 16.194], [5.472, 9.656, 11.906], [10.359, 9.284, 14.8], [2.392, 3.864, 11.267], [9.274, 5.023, 10.047], [2.011, 4.146, 6.173], [0.598, 8.591, 13.539], [1.316, 8.785, 7.67], [4.153, 4.334, 8.125], [1.552, 1.586, 12.333], [5.995, 3.208, 6.116], [0.04, 7.7, 5.661], [4.352, 5.691, 7.266], [6.768, 8.754, 11.129], [4.421, 0.485, 12.375], [7.597, 3.036, 6.01], [9.241, 5.176, 5.771], [3.035, 10.165, 9.313], [1.081, 2.834, 11.45], [6.953, 7.159, 10.855], [9.753, 3.099, 7.482], [7.867, 6.423, 11.953], [5.626, 4.54, 5.251], [3.855, 8.33, 7.565], [4.02, 8.399, 5.935], [4.667, 7.1, 5.199], [5.421, 1.825, 5.512], [1.115, 1.322, 7.691], [4.249, 8.554, 12.063], [2.792, 3.655, 7.526], [5.012, 0.698, 7.862], [2.661, 8.774, 8.587], [3.067, 4.83, 5.131], [5.485, 6.459, 10.89], [8.626, 5.834, 8.827], [3.39, 8.91, 14.721], [8.778, 2.404, 14.058], [2.212, 2.135, 24.868], [4.094, 4.954, 19.248], [3.764, 3.851, 20.857], [5.79, 0.572, 21.175], [7.462, 8.532, 24.441], [2.21, 5.946, 23.345], [0.461, 8.533, 24.443], [0.462, 3.282, 24.443], [7.462, 7.059, 23.053], [9.414, 0.673, 21.237], [0.461, 9.784, 22.858], [6.78, 8.434, 18.82], [0.462, 1.811, 23.053], [5.713, 7.387, 24.867], [0.462, 4.534, 22.86], [3.833, 10.232, 20.741], [9.209, 9.826, 24.814], [1.97, 0.531, 21.243], [3.795, 1.97, 19.935], [2.709, 8.534, 20.693], [9.21, 2.135, 24.866], [5.344, 8.571, 20.965], [3.962, 8.532, 24.444], [7.46, 1.81, 23.052], [5.698, 2.41, 15.742], [5.711, 5.946, 23.345], [4.585, 10.139, 18.866], [7.586, 5.614, 18.827], [5.708, 5.863, 21.231], [4.37, 7.496, 18.553], [2.211, 7.386, 24.869], [0.489, 7.159, 19.921], [5.71, 0.697, 23.342], [9.211, 7.385, 24.868], [0.569, 1.944, 18.721], [3.761, 6.438, 16.08], [3.959, 4.532, 22.862], [0.37, 1.922, 20.676], [7.461, 9.783, 22.857], [0.548, 8.975, 20.665], [3.959, 9.782, 22.86], [5.77, 3.289, 20.957], [2.209, 9.827, 24.817], [2.211, 0.697, 23.343], [0.462, 7.06, 23.054], [9.211, 0.697, 23.342], [5.711, 2.136, 24.868], [5.711, 4.578, 24.819], [0.868, 9.762, 18.907], [9.55, 3.497, 20.447], [7.461, 3.282, 24.443], [3.962, 1.81, 23.054], [9.09, 5.786, 21.271], [3.961, 7.058, 23.057], [7.459, 4.533, 22.86], [2.208, 4.577, 24.82], [7.426, 4.6, 20.636], [9.212, 5.946, 23.344], [5.808, 1.894, 19.449], [6.397, 1.839, 13.708], [5.036, 2.391, 17.592], [0.284, 0.302, 17.295], [4.104, 6.975, 20.509], [9.211, 4.575, 24.816], [2.491, 5.82, 21.24], [8.06, 0.409, 14.056], [5.712, 9.828, 24.816], [0.467, 5.225, 20.565], [7.182, 9.502, 20.609], [3.961, 3.281, 24.444], [8.456, 4.077, 11.853], [1.057, 2.513, 14.612], [8.968, 8.692, 20.531], [1.758, 3.452, 20.761], [7.355, 3.146, 19.095], [4.066, 1.975, 14.52], [10.151, 0.408, 14.881], [2.659, 8.277, 16.862], [8.725, 0.228, 12.192], [7.97, 0.481, 10.334], [9.047, 1.492, 17.317], [6.321, 9.683, 13.365], [5.721, 5.526, 17.416], [1.762, 1.269, 16.46], [9.278, 7.028, 13.504], [2.261, 4.36, 15.033], [7.382, 3.603, 16.072], [9.326, 3.584, 18.068], [8.938, 7.526, 18.565], [8.883, 9.543, 17.393], [0.348, 4.901, 18.581], [9.974, 3.819, 15.946], [8.54, 4.962, 14.005], [4.773, 3.089, 12.051], [3.524, 6.559, 11.4], [2.364, 10.007, 12.963], [8.75, 8.91, 14.594], [0.019, 3.724, 12.277], [2.642, 2.709, 17.886], [5.12, 8.02, 14.708]]}, "structure_after_r2SCAN": {"cell_angstrom": [10.5, 10.5, 30.0], "elements": "O O O O O Si O Si O O O O Si O Si O Si O Si O O O O Si O Si Si Si O Si O O O Si O Si Si O Si Si O O Si O O Si O Si O O O O O O O Si Si O O O O Si O O O O O O Si O O Si O O O O Hf O Hf Hf Hf Hf O O O O O O O Hf O O O O O O Hf O Hf Hf O O O O O O Hf O O O O Hf O Hf O O O Hf O Hf O O O O Hf O O O O O Hf Hf Hf O O Hf Hf O O Hf O Hf Hf Hf Ce Ca O O O O O Ca O Ce O O Ce O Ca O O Ce Ca O O O O O Ce Ca O O Ca Ce", "tags": "111010001010100110011111111010010001111111010010001100111010000001000010112111222221212221211121221211112122112121212222221122122212111112112112111111111111111111111111111111", "positions_angstrom": [[5.426, 0.305, 10.389], [2.532, 7.682, 9.786], [4.199, 4.604, 9.716], [7.817, 4.798, 7.897], [0.497, 2.644, 9.904], [1.522, 1.25, 6.146], [5.402, 3.393, 7.64], [4.64, 0.647, 6.277], [6.677, 1.209, 16.119], [2.52, 8.545, 5.326], [7.595, 2.717, 10.765], [1.077, 5.396, 6.627], [4.281, 0.689, 9.305], [9.558, 6.74, 7.858], [8.636, 4.002, 6.741], [9.341, 0.943, 8.871], [3.304, 5.606, 15.053], [3.071, 0.876, 6.032], [10.462, 2.067, 8.5], [4.678, 9.619, 16.623], [4.749, 4.864, 15.347], [7.493, 6.929, 9.326], [3.371, 6.239, 13.511], [8.435, 4.112, 14.935], [6.228, 7.278, 16.02], [4.586, 1.985, 13.115], [4.834, 9.596, 18.222], [1.106, 8.886, 6.044], [6.776, 1.373, 18.932], [4.436, 5.568, 5.645], [0.708, 10.421, 5.583], [3.639, 2.116, 9.693], [4.964, 9.688, 5.644], [10.241, 6.297, 6.439], [1.336, 2.779, 5.541], [7.541, 1.03, 17.509], [3.69, 3.368, 10.687], [0.304, 9.622, 16.467], [5.337, 9.819, 11.842], [10.032, 9.832, 15.049], [2.283, 3.989, 11.173], [9.333, 5.096, 10.042], [2.011, 4.146, 6.173], [0.259, 9.04, 13.842], [1.316, 8.785, 7.67], [4.153, 4.334, 8.125], [1.458, 1.731, 12.316], [5.995, 3.208, 6.116], [0.04, 7.7, 5.661], [4.352, 5.691, 7.266], [6.622, 8.907, 10.976], [4.189, 0.577, 12.432], [7.597, 3.036, 6.01], [9.241, 5.176, 5.771], [3.028, 10.178, 9.304], [0.982, 2.966, 11.427], [6.97, 7.326, 10.811], [9.753, 3.099, 7.482], [8.09, 6.833, 11.841], [5.626, 4.54, 5.251], [3.855, 8.33, 7.565], [4.02, 8.399, 5.935], [4.667, 7.1, 5.199], [5.421, 1.825, 5.512], [1.115, 1.322, 7.691], [4.166, 8.662, 11.948], [2.792, 3.655, 7.526], [5.012, 0.698, 7.862], [2.661, 8.774, 8.587], [3.067, 4.83, 5.131], [5.61, 6.473, 11.14], [8.626, 5.834, 8.827], [3.115, 9.238, 14.575], [8.412, 2.86, 13.905], [1.702, 3.144, 24.798], [3.652, 5.42, 18.902], [3.265, 4.789, 20.751], [5.303, 1.552, 21.099], [6.952, 9.542, 24.37], [1.7, 6.956, 23.275], [-0.048, 9.543, 24.373], [-0.048, 4.292, 24.373], [6.952, 8.069, 22.982], [8.902, 1.669, 21.181], [-0.049, 10.794, 22.788], [6.316, 9.418, 18.808], [-0.048, 2.82, 22.983], [5.203, 8.397, 24.797], [-0.048, 5.544, 22.79], [3.349, 11.261, 20.661], [8.7, 10.836, 24.744], [1.547, 1.604, 21.239], [3.348, 2.845, 19.84], [2.174, 9.572, 20.703], [8.701, 3.144, 24.796], [4.875, 9.562, 20.992], [3.452, 9.542, 24.374], [6.951, 2.819, 22.982], [5.415, 2.952, 15.642], [5.201, 6.956, 23.275], [4.044, 10.914, 18.792], [6.847, 6.689, 18.919], [5.085, 6.764, 21.142], [3.917, 8.255, 18.613], [1.701, 8.395, 24.799], [0.026, 8.142, 19.958], [5.2, 1.706, 23.272], [8.701, 8.395, 24.798], [0.212, 3.08, 18.47], [3.479, 6.913, 16.055], [3.449, 5.542, 22.792], [-0.048, 2.717, 20.442], [6.951, 10.793, 22.787], [-0.016, 9.916, 20.78], [3.45, 10.792, 22.789], [5.293, 4.216, 20.913], [1.699, 10.837, 24.747], [1.701, 1.707, 23.273], [-0.048, 8.07, 22.984], [8.702, 1.707, 23.272], [5.201, 3.146, 24.797], [5.201, 5.588, 24.749], [0.206, 11.135, 19.256], [9.064, 4.366, 20.258], [6.951, 4.291, 24.373], [3.452, 2.82, 22.984], [8.584, 6.699, 21.171], [3.451, 8.068, 22.986], [6.949, 5.543, 22.79], [1.698, 5.586, 24.75], [6.912, 5.53, 20.585], [8.702, 6.956, 23.274], [5.362, 2.843, 19.38], [6.088, 2.023, 13.718], [4.697, 3.044, 17.44], [-0.103, 1.125, 17.353], [3.577, 8.077, 20.608], [8.701, 5.585, 24.746], [2.029, 6.741, 21.1], [7.779, 0.819, 14.107], [5.202, 10.837, 24.746], [-0.06, 6.134, 20.457], [6.709, 10.471, 20.604], [3.452, 4.291, 24.374], [8.398, 4.4, 11.878], [0.978, 2.868, 14.579], [8.457, 9.591, 20.63], [1.24, 4.383, 20.637], [6.742, 4.249, 18.858], [3.758, 2.404, 14.422], [9.801, 0.962, 14.99], [2.37, 8.84, 16.699], [8.562, 0.523, 12.285], [7.905, 0.733, 10.394], [8.639, 2.231, 17.38], [6.232, 9.89, 13.248], [5.31, 6.093, 17.497], [1.506, 1.79, 16.499], [8.915, 7.554, 13.716], [2.107, 4.647, 15.465], [7.15, 4.082, 15.946], [8.922, 4.4, 17.937], [8.484, 8.289, 18.703], [8.549, 10.3, 17.559], [-0.509, 6.108, 18.48], [9.772, 4.188, 15.822], [8.384, 5.384, 13.932], [4.631, 3.159, 11.949], [3.56, 6.627, 11.382], [2.069, 10.103, 12.825], [8.429, 9.432, 14.847], [-0.049, 3.849, 12.288], [2.352, 3.532, 17.636], [4.94, 8.472, 14.774]]}, "run_times": ["melt and quench of 2 cells with the learned potential PET-MAD, 64 runs (174 atoms): 2,897 to 6,172 s each on 4 vCPUs (AMD EPYC, Intel Xeon).", "r²SCAN relaxation, 128 runs (174 atoms): 492 to 6,508 s each on 16 vCPUs (AMD EPYC, Intel Xeon).", "HSE06 single point, 3 runs (174 atoms): 1,021 to 1,399 s each on 16 vCPUs (Intel Xeon)."]}